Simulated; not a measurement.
{"formula": "Li2PuPN", "space_group": "I4/mcm", "property": "orbital make-up of the electronic states", "method": {"name": "r²SCAN, with Löwdin's projections of the states", "program": "our DFT code", "known_error": "In our tests on 61 crystals, our DFT code and VASP agreed within 0.05 eV on a centre and 1 point on a share nine times in ten, but another choice of orbitals often changes a share by 10 to 60% of itself, and typically moves a centre by 0.1 eV, or by 0.3 for an early metal's d and 0.7 for a metal's p."}, "notes": ["Our DFT code projects the states on free atoms' orbitals, made orthogonal by Löwdin's method, and our own script averages over energy, so counts and shares are approximate.", "A shell's centre is the mean energy of the middle 80% of its filled states, over all its element's atoms, and its marks are the means around their 10% and 90% points. Its count includes its share of the bonds, so a formally empty shell has one too.", "What a shell has below the lowest energy that is counted, as in the 2s bands of N, O and F, is left out, so its count can be short.", "Energies are from the valence-band top, and states are counted down to −12 eV. A shell may have gaps between its marks, so its centre is a mean and needn't be a level. Weight in a distant band can pull a mark far out, and the centre too.", "In reality the 5f states of Pu are much changed by spin–orbit coupling and by correlation, which are left out, so their figures are only a rough guide.", "The shares of the highest filled and the lowest empty state are means over any states that are degenerate with them. Those within 0.3 eV can differ, since a flatter band nearby can outweigh that state.", "The rest of the states lies in shells that aren't named, such as most elements' outer s, or in no orbital, as between the atoms. Most metals' empty p shells aren't projected on, so their neighbours' counts and shares take in part of that weight.", "The d shell of Pu is wide enough to take in part of the neighbours' states, so its weight in the filled states can be too high.", "The remaining notes are on the crystal's structure and ground state.", "A partly filled 5f shell has several states in r²SCAN, and a calculation can end in one that is up to 0.1 eV per atom above the lowest, with another gap and another ranking of the magnetic orders.", "r²SCAN puts the filled 5f levels of plutonium too high and the empty ones too low, so the real gap may be much wider than r²SCAN's.", "The ground state's two gaps alone don't show whether spin–orbit coupling has inverted the bands.", "With spin–orbit coupling a gap in r²SCAN is usually too narrow, unless the bands are inverted, so it needn't be nearer the real one than the gap without.", "r²SCAN can choose the wrong magnetic order, or give one to a crystal that really has none."], "caution": "The crystal's structure or ground state is in some doubt; see the notes after the results.", "structure": {"cell": {"a": 5.826, "c": 8.768}, "sites": [["Li", "8h", 0.167, 0.667, 0], ["Pu", "4a", 0, 0, 0.25], ["P", "4b", 0, 0.5, 0.25], ["N", "4c", 0, 0, 0]], "relaxed_in": "r²SCAN", "starting_structure": "a calculated one from the Alexandria database"}, "values": {"filled_shells": {"Pu 6d": {"electrons_per_atom": 2.3, "centre_eV": -3.3, "lower_mark_eV": -8.7, "upper_mark_eV": -1.2}, "Pu 5f": {"electrons_per_atom": 5.2, "centre_eV": -1.01, "lower_mark_eV": -2.5, "upper_mark_eV": -0.2}, "P 3p": {"electrons_per_atom": 4.0, "centre_eV": -1.83, "lower_mark_eV": -3.3, "upper_mark_eV": -0.8}, "N 2p": {"electrons_per_atom": 4.0, "centre_eV": -2.7, "lower_mark_eV": -3.8, "upper_mark_eV": -1.0}}, "shares_within_0.3_eV_of_the_valence_band_top_percent": {"Pu 5f": 75, "N 2p": 12, "P 3p": 8, "Pu 6d": 2, "the rest": 2}, "shares_within_0.3_eV_of_the_conduction_band_bottom_percent": {"Pu 6d": 71, "Pu 5f": 21, "P 3p": 3, "N 2p": 1, "the rest": 3}, "shares_of_the_highest_filled_state_percent": {"Pu 5f": 55, "P 3p": 39, "N 2p": 3, "the rest": 3}, "shares_of_the_lowest_empty_state_percent": {"Pu 6d": 93, "P 3p": 2, "Pu 5f": 1, "the rest": 4}}, "ground_state": {"method": "r²SCAN", "program": "our DFT code", "energy_above_hull_meV_per_atom": 43, "magnetic_order": "antiferromagnetic"}, "notes_on_the_results": {"notes": ["The remaining notes are on the crystal's structure and ground state.", "The ground state's moments on plutonium are the spins alone, without the orbital moments that spin–orbit coupling brings. The real moments on plutonium, and their order, may be quite different, or they may vanish.", "In its magnetic order, a distortion strains the crystal by up to 0.7% and shifts atoms by up to 0.01 Å, which is averaged out in the structure that is given."]}, "run_times": {"this_property": ["Our DFT code, r²SCAN single point with density of states (20 atoms, 100 k-points, 567-point k-mesh for the density of states, spin-polarised): 78 s on 16 vCPUs (Intel Xeon)."]}}